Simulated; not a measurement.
{"formula": "GdY15O24", "space_group": "C2", "property": "surface energy and band edges", "of": {"face": "(2 1 -1)", "terminations": ["3 O, with 3 O at 0.26 Å, 3 O at 0.39 Å, 3 O at 0.52 Å and GdY5 at 0.86 Å beneath it as cut", "3 O, with 3 O at 0.25 Å, 3 O at 0.39 Å, 3 O at 0.52 Å and 6 Y at 0.86 Å beneath it as cut"]}, "method": {"name": "r²SCAN on a slab, with HSE06 for the band edges that are marked so", "program": "dft", "known_error": "Magnets with a gap are untested, and on ten faces of other crystals ionisation energies were on average 0.8 eV too low in r²SCAN and 0.4 eV off in HSE06, and up to 1.7 and 1.1 too low."}, "notes": ["The slab was started in the crystal's magnetic order, and no other was tried at the face.", "The band edges are the crystal's own, and leave out the face's states in the gap, which either side may hold.", "The moments are sizes, for each element's outermost atoms, however deep those lie. Each is within a sphere whose radius is about 0.4 of its atom's shortest bond, so a change in that bond at the face changes the value by that alone.", "The cut breaks 11.8 Y–O (2.25 to 2.34 Å) and 0.5 Gd–O (2.30 Å) bonds per nm², for the two new faces together.", "The slab's two sides differ, so its energy and stress are their means, and any pair of numbers is in the order of the terminations.", "The slab's atoms weren't shaken in DFT, so any distortion that orders the orbitals at the face may have been missed. In our tests with a U on six faces whose ions have a choice of orbitals, shaking lowered two surface energies, by 12 and 23%.", "The slab is bare and stoichiometric. A learned potential (PET-OMat, with Tb for Gd) chose its cut and starting positions, from which r²SCAN relaxed it, with its middle held. A reconstruction may have been missed.", "The remaining notes are on the crystal's structure and ground state.", "The gap in r²SCAN is typically 20 to 30% too narrow, by our tests.", "r²SCAN can choose the wrong magnetic order, or give one to a crystal that really has none."], "caution": "The crystal's structure or ground state is in some doubt; see the notes after the results.", "structure": {"cell": {"a": 15.011, "b": 10.625, "c": 10.62, "beta": 134.96}, "sites": [["Gd", "2a", 0, -0.0004, 0], ["Y", "2a", 0, 0.5005, 0], ["Y", "2b", 0, 0.4352, 0.5], ["Y", "2b", 0, 0.9353, 0.5], ["Y", "4c", 0.0329, 0.2183, 0.7827], ["Y", "4c", 0.0325, 0.7172, 0.283], ["Y", "4c", 0.2494, 0.2171, 0.7489], ["Y", "4c", 0.2494, 0.4675, 0.5315], ["Y", "4c", 0.2498, 0.4679, 0.0327], ["Y", "4c", 0.2496, 0.7183, 0.7494], ["O", "4c", 0.1091, 0.0878, 0.7074], ["O", "4c", 0.1093, 0.3479, 0.0111], ["O", "4c", 0.1092, 0.5879, 0.5111], ["O", "4c", 0.1108, 0.8459, 0.2106], ["O", "4c", 0.1194, 0.3164, 0.4789], ["O", "4c", 0.1202, 0.6197, 0.9797], ["O", "4c", 0.12, 0.8165, 0.7607], ["O", "4c", 0.1213, 0.1201, 0.264], ["O", "4c", 0.1521, 0.3586, 0.7819], ["O", "4c", 0.1514, 0.5764, 0.2813], ["O", "4c", 0.1515, 0.8585, 0.5218], ["O", "4c", 0.1532, 0.0789, 0.0223]], "relaxed_in": "r²SCAN", "starting_structure": "a guess, made by putting other elements into another crystal's structure, and relaxing or resizing it with learned potentials", "slab": {"atoms": 240, "thickness_A": 18.4, "surface_cell": {"a": 15.02, "b": 15.02, "gamma": 120.0}}}, "values": {"mean_surface_energy_J_per_m2": 1.07, "ionisation_energy_eV": [6.06, 6.06], "electron_affinity_eV": [1.55, 1.55], "ionisation_energy_hse06_eV": [6.82, 6.82], "electron_affinity_hse06_eV": [1.23, 1.23], "filled_surface_states_above_valence_top_eV": 0.48, "empty_surface_states_below_conduction_bottom_eV": 0.47, "mean_tensile_surface_stress_averaged_over_directions_N_per_m": 0.8, "outer_atoms_move_out_from_slab_middle_A": [{"O": -0.09}, {"O": -0.09}], "moment_within_spheres_of_topmost_atoms_μB": [{"Gd": 6.81}, {"Gd": 6.83}], "their_moment_within_spheres_in_the_crystal_μB": [{"Gd": 6.85}, {"Gd": 6.85}]}, "ground_state": {"method": "r²SCAN", "program": "dft", "energy_above_hull_meV_per_atom": 0, "magnetic_order": "ferromagnetic", "kind_of_order_is_decided_in_this_method": false}, "notes_on_the_results": {"notes": ["The remaining notes are on the crystal's structure and ground state.", "The magnetic order is undecided, since the lowest states are too close to rank with confidence. The spins lie 9.2 Å or more apart and hardly couple, so they would be paramagnetic at all but the lowest temperatures."]}, "run_times": {"this_property": ["The learned potential PET-OMat, first guess at the structure, which DFT may not use (40 atoms): 9 s on 4 vCPUs (AMD EPYC).", "The learned potential PET-OMat, screening and relaxations of candidate slabs, 4 runs: from 66 s (at most 96 atoms, 1 face) to 5.2 min (at most 96 atoms, 7 faces) on 16 vCPUs, summing to 12 min.", "r²SCAN single point, 23 runs (spin-polarised): from 37 s (40 atoms, 32 k-points) to 8.1 min (240 atoms, 4 k-points, cell with vacuum) on 16 vCPUs (AMD EPYC), summing to 58 min.", "r²SCAN relaxation in a fixed cell, 9 runs (4 k-points, spin-polarised, cell with vacuum): from 77 s (80 atoms, 4 steps) to 3.3 min (160 atoms, 4 steps) on 16 vCPUs (AMD EPYC), summing to 18 min.", "r²SCAN relaxation in a fixed cell (240 atoms, 4 k-points, spin-polarised, cell with vacuum, 5 steps): 6.7 min on 32 vCPUs (AMD EPYC).", "r²SCAN single point with band energies, 7 runs (spin-polarised): from 15 s (40 atoms, 2×2×2 k-mesh, bands at 1 k-point) to 26 min (240 atoms, 4 k-points, bands at 14 k-points, cell with vacuum) on 16 vCPUs, summing to 51 min.", "HSE06 single point with band energies (40 atoms, 2×2×2 k-mesh, bands at 3 k-points, spin-polarised): 2.0 min on 16 vCPUs (AMD EPYC).", "HSE06 single point, 5 runs (spin-polarised, cell with vacuum): from 3.2 min (80 atoms, 4 k-points) to 5.3 min (160 atoms, 1 k-point) on 16 vCPUs (AMD EPYC), summing to 22 min.", "Together these used 47 vCPU-hours.", "These runs were for 5 cuts of its faces together."]}}